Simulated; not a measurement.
{"formula": "Pd6AuZn3", "space_group": "P2_1/m", "property": "relaxed structure and formation energy", "method": {"name": "r²SCAN", "program": "dft", "known_error": "On alloys and other crystals with few anions or none in our tests, it missed measured formation enthalpies by 0.05 eV per atom and volumes by 1.5% on average. Its competing phases and elements may have used any of our builds. Put on one zero, their energies agreed within 0.13 meV per atom in nine of ten, but about one magnetic run in fifty ended in another state."}, "notes": ["A learned potential took the relaxation's first steps, and DFT finished it. No distortion of lower symmetry was looked for, except any that an order of spins or orbitals brings, so the crystal may be unstable against one.", "The values with spin–orbit coupling rest on a further run, with no atom moved. All the others leave it out.", "The hull is built from a list of measured and predicted phases of these elements, in the same method. Most of those were relaxed by a learned potential and then loosely by DFT, which in a few left the potential's cell as it was.", "In our tests the cohesive energies of 22 transition metals missed by 0.4 eV per atom on average, and a compound carries its elements' errors in proportion.", "The states at the Fermi level are averaged over about 0.1 eV.", "A label such as Pd1 counts that element's sites, in the structure's order.", "The formation energy is relative to fcc Pd (ferromagnetic in r²SCAN, unlike the real metal; the moments lower that metal by about 10 meV per Pd atom), fcc Au and hcp Zn.", "Our list of phases has no other structure of this formula, so none was compared."], "values": {"formation_energy_eV_per_atom": -0.434, "energy_above_hull_meV_per_atom": 14, "cohesive_energy_eV_per_atom": 3.68, "band_gap_eV": 0.0, "states_at_fermi_level_per_eV_per_atom": 0.28, "unenhanced_sommerfeld_coefficient_mJ_per_K2_per_mol_of_atoms": 0.66, "density_g_per_cm3": 11.73, "volume_Å3_per_atom": 14.6, "magnetic_order": "none", "formation_energy_with_spin_orbit_eV_per_atom": -0.433, "band_gap_with_spin_orbit_eV": 0.0, "states_at_fermi_level_with_spin_orbit_per_eV_per_atom": 0.29, "dimensions_of_bonding": 3, "is_polar": false, "nearest_neighbours_Å": {"Pd–Zn": 2.55, "Pd–Pd": 2.69, "Pd–Au": 2.78}, "neighbours": {"Pd1": "7 Zn at 2.60 to 2.75 Å and 5 Pd (1 at 2.79, 2 at 2.86 and 2 at 2.95 Å)", "Pd2": "4 Zn (2 at 2.56, 1 at 2.57 and 1 at 2.61 Å), 6 Pd at 2.78 to 3.02 Å and 3 Au (1 at 2.80 and 2 at 2.83 Å)", "Pd3": "8 Pd at 2.69 to 2.80 Å, 2 Zn at 2.82 Å and 2 Au at 2.88 Å [cuboctahedron]", "Pd4": "4 Zn (1 at 2.57, 2 at 2.63 and 1 at 2.64 Å), 7 Pd at 2.69 to 2.95 Å and 1 Au at 2.78 Å", "Pd5": "4 Zn (2 at 2.56, 1 at 2.57 and 1 at 2.67 Å), 5 Pd (1 at 2.78, 2 at 2.87 and 2 at 2.94 Å) and 3 Au (2 at 2.86 and 1 at 2.90 Å)", "Pd6": "5 Zn at 2.55 to 2.63 Å, 7 Pd at 2.77 to 3.02 Å and 1 Au at 2.80 Å", "Au": "10 Pd at 2.78 to 2.90 Å and 2 Au at 2.91 Å [cuboctahedron]", "Zn1 and Zn3": "8 Pd at 2.55 to 2.63 Å and 4 Zn at 2.95 to 3.03 Å", "Zn2": "10 Pd at 2.61 to 2.82 Å and 2 Zn at 3.03 Å"}, "shortest_distances_of_other_pairs_Å": {"Au–Zn": 3.45}, "lowest_mixture_of_other_formulas": [{"formula": "Pd2Zn", "space_group": "Pnma", "share_of_atoms": 0.6, "formation_energy_eV_per_atom": -0.48, "structure_is_from": "the Materials Project"}, {"formula": "Pd2AuZn", "space_group": "P4/mmm", "share_of_atoms": 0.4, "formation_energy_eV_per_atom": -0.401, "structure_is_from": "Alexandria"}], "energy_above_that_mixture_meV_per_atom": 14}, "structure": {"cell": {"a": 7.98, "b": 4.135, "c": 8.952, "beta": 98.52}, "sites": [["Pd", "2e", 0.0395, 0.25, 0.4002], ["Pd", "2e", 0.225, 0.25, 0.9831], ["Pd", "2e", 0.3488, 0.25, 0.2908], ["Pd", "2e", 0.4334, 0.25, 0.5928], ["Pd", "2e", 0.6776, 0.25, 0.2218], ["Pd", "2e", 0.871, 0.25, 0.809], ["Au", "2e", 0.5503, 0.25, 0.9012], ["Zn", "2e", 0.1459, 0.25, 0.6894], ["Zn", "2e", 0.7437, 0.25, 0.5235], ["Zn", "2e", 0.9529, 0.25, 0.1047]], "relaxed_in": "r²SCAN", "before_relaxation": {"source": "a calculated one from the Alexandria database", "space_group": "P2_1/m", "cell": {"a": 8.041, "b": 4.193, "c": 9.065, "beta": 98.91}, "sites": [["Pd", "2e", 0.0402, 0.25, 0.4003], ["Pd", "2e", 0.2256, 0.25, 0.9834], ["Pd", "2e", 0.3489, 0.25, 0.2906], ["Pd", "2e", 0.4336, 0.25, 0.5928], ["Pd", "2e", 0.6766, 0.25, 0.2217], ["Pd", "2e", 0.8704, 0.25, 0.8092], ["Au", "2e", 0.5503, 0.25, 0.9013], ["Zn", "2e", 0.146, 0.25, 0.6899], ["Zn", "2e", 0.7435, 0.25, 0.5233], ["Zn", "2e", 0.9528, 0.25, 0.1047]]}}, "notes_on_the_results": {"notes": ["The relaxed crystal is itself among the listed phases, one from Alexandria.", "No lower state came from starting with parallel or opposed spins.", "Its electrons could fill whole bands, but these overlap the next by at least 1.22 eV."]}, "run_times": {"relaxation_and_ground_state": ["The learned potential PET-MAD, first guess at the structure, which DFT may not use (20 atoms): 14 s on 4 vCPUs (AMD EPYC).", "r²SCAN single point (20 atoms, 36 k-points, spin-polarised): 46 s on 4 vCPUs (Intel Xeon).", "r²SCAN single point, 12 runs: from 12 s (20 atoms, 140 k-points, light settings) to 97 s (40 atoms, 70 k-points, spin-polarised, light settings) on 16 vCPUs (Intel Xeon), summing to 8.2 min.", "r²SCAN relaxation, 2 runs (20 atoms, 5 steps): 43 s (140 k-points) and 64 s (294 k-points) on 16 vCPUs (Intel Xeon).", "r²SCAN single point with band energies (20 atoms, 150 k-points, bands at 222 k-points): 73 s on 16 vCPUs (Intel Xeon).", "r²SCAN single point with density of states (20 atoms, 72 k-points, 576-point k-mesh for the density of states): 31 s on 16 vCPUs (Intel Xeon).", "r²SCAN+SOC single point with density of states (20 atoms, 72 k-points, 576-point k-mesh for the density of states): 90 s on 16 vCPUs (Intel Xeon).", "Together these used 3.6 vCPU-hours."]}}